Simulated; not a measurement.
{"formula": "VS2", "space_group": "I-4m2", "property": "relaxed structure and formation energy", "method": {"name": "r²SCAN", "program": "dft", "known_error": "On magnetic metals in our tests, it missed measured formation enthalpies by 0.08 eV per atom and volumes by 2% on average. Its competing phases and elements may have used any of our builds. Put on one zero, their energies agreed within 0.13 meV per atom in nine of ten, but about one magnetic run in fifty ended in another state."}, "notes": ["A learned potential took the relaxation's first steps, and DFT finished it. No distortion of lower symmetry was looked for, except any that an order of spins or orbitals brings, so the crystal may be unstable against one.", "The hull is built from a list of measured and predicted phases of these elements, in the same method. Most of those were relaxed by a learned potential and then loosely by DFT, which in a few left the potential's cell as it was.", "In our tests the cohesive energies of 22 transition metals missed by 0.4 eV per atom on average, and a compound carries its elements' errors in proportion.", "The states at the Fermi level are averaged over about 0.1 eV.", "A label such as S1 counts that element's sites, in the structure's order.", "The formation energy is relative to bcc V and orthorhombic S₈.", "Without a U, r²SCAN can turn an insulating sulfide or selenide with moments into a metal, as r²SCAN did GaV₄S₈ in our tests, though most such metals had no gap in HSE06 either.", "r²SCAN can give a metal moments that are too large, or that the real one lacks, and can choose the wrong order."], "structure": {"cell": {"a": 6.746, "c": 9.634}, "sites": [["V", "8i", 0.2263, 0, 0.1463], ["S", "8i", 0.2513, 0, 0.8807], ["S", "8i", 0.2615, 0, 0.3771]], "relaxed_in": "r²SCAN", "before_relaxation": {"source": "a calculated one from the Materials Project", "space_group": "Fd-3m", "origin_choice": 2, "cell": {"a": 9.377}, "sites": [["V", "16c", 0, 0, 0], ["S", "32e", 0.2517, 0.2517, 0.2517]]}}, "values": {"formation_energy_eV_per_atom": -0.986, "energy_above_hull_meV_per_atom": 63, "cohesive_energy_eV_per_atom": 4.51, "band_gap_eV": 0.0, "states_at_fermi_level_per_eV_per_atom": 0.37, "unenhanced_sommerfeld_coefficient_mJ_per_K2_per_mol_of_atoms": 0.88, "density_g_per_cm3": 3.49, "volume_Å3_per_atom": 18.27, "magnetic_order": "ferromagnetic", "kind_of_order_is_decided_in_this_method": true, "net_moment_μB_per_formula_unit": 1.0, "dimensions_of_bonding": 3, "is_polar": false, "nearest_neighbours_Å": {"V–S": 2.24}, "neighbours": {"V": "6 S at 2.24 to 2.56 Å and 1 V at 3.05 Å [VS₆ octahedron, uneven bonds, angles 82 to 101°]", "S1": "3 V (2 at 2.30 and 1 at 2.56 Å)", "S2": "3 V (1 at 2.24 and 2 at 2.46 Å)"}, "lowest_mixture_of_other_formulas": [{"formula": "V5S8", "space_group": "C2/m", "share_of_atoms": 0.722, "formation_energy_eV_per_atom": -1.2, "structure_is_from": "the Materials Project"}, {"formula": "VS4", "space_group": "C2/c", "share_of_atoms": 0.278, "formation_energy_eV_per_atom": -0.657, "structure_is_from": "the Materials Project"}], "energy_above_that_mixture_meV_per_atom": 63}, "notes_on_the_results": {"notes": ["The crystal's relaxation began in space group Fd-3m with 12 atoms in the primitive cell, and didn't keep that symmetry.", "Through its 6 S, V shares edges with 6 V.", "Another structure of this formula, one from the Materials Project in space group P6_3/mmc, lies 46 meV per atom below the crystal. That structure has a formation energy of −1.032 eV per atom and 18.7 Å³ per atom, and is listed with 6 atoms in its primitive cell. On its own mesh of k-points, that structure's gap is 0.3 eV in r²SCAN (a full calculation may find another magnetic order, and a gap that differs by about 1 eV)."]}, "run_times": {"relaxation_and_ground_state": ["The learned potential PET-OMat, first guess at the structure, which DFT may not use (12 atoms): 9 s on 4 vCPUs (Intel Xeon).", "r²SCAN single point, 5 runs (12 atoms): from 6 s (6×6×6 k-mesh, light settings) to 40 s (8×8×8 k-mesh, spin-polarised) on 4 vCPUs (Intel Xeon), summing to 83 s.", "r²SCAN single point, 10 runs (spin-polarised): from 5 s (12 atoms, 6×6×6 k-mesh, light settings) to 48 s (24 atoms, 256 k-points) on 16 vCPUs, summing to 3.9 min.", "r²SCAN relaxation, 5 runs (spin-polarised): from 17 s (12 atoms, 6×6×6 k-mesh, 6 steps) to 60 s (24 atoms, 96 k-points, 11 steps) on 16 vCPUs (Intel Xeon), summing to 3.3 min.", "r²SCAN single point, 2 runs (24 atoms, 108 k-points, spin-polarised, light settings): 35 to 81 s each on 16 vCPUs.", "r²SCAN single point with band energies, 3 runs (12 atoms, 432 k-points, spin-polarised): from 14 s (bands at 10 k-points) to 31 s (bands at 106 k-points) on 16 vCPUs (Intel Xeon), summing to 69 s.", "Together these used 2.9 vCPU-hours."]}}